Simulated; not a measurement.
{"formula": "K2S", "space_group": "Fm-3m", "property": "relaxed structure and ground state", "method": {"name": "r²SCAN+D3", "program": "dft", "in_general": "The crystal is relaxed with density functional theory in a plane-wave PAW code, using r²SCAN+D3, with spin. That is r²SCAN, a meta-GGA functional, with the D3(BJ) correction for dispersion forces. DFT starts from a learned potential's guess (PET-MAD or PET-OMat) where that lies near the starting structure, and from the starting structure too where the guess goes far. A few collinear magnetic orders are tried wherever a moment survives, and the relaxation keeps the starting symmetry unless such an order lowers it. All this is at 0 K, for perfectly ordered crystals, without zero-point energy, spin–orbit coupling or a Hubbard U. D3 adds an attraction between pairs of atoms, whose strength goes by their elements and their numbers of neighbours. It is used with Becke–Johnson damping and without its three-body term. D4 has one, but its pair terms differ too, since they depend on charges and have other fitted numbers. In the binding between layers, chains or molecules, that difference outweighed the triples in about half of 38 crystals that we compared. For some elements the pairs' strength can change abruptly with the number of neighbours, which put steps of up to 75 meV per atom in the energies of their measured crystals as we scaled the cells. Such steps turned up with Cr, Mn, Fe, Co, Ni, Ge, Mo, Tc, Ru, Pd, In, Sn, W, Re, Tl and Pb, though seldom with some of them."}, "structure": {"cell": {"a": 7.344}, "sites": [["K", "8c", 0.25, 0.25, 0.25], ["S", "4a", 0, 0, 0]], "relaxed_in": "r²SCAN+D3", "starting_structure": "a measured one from the Crystallography Open Database", "before_relaxation": {"space_group": "Fm-3m", "cell": {"a": 7.391}, "sites": [["K", "8c", 0.25, 0.25, 0.25], ["S", "4a", 0, 0, 0]]}}, "values": {"volume_Å3_per_atom": 33.0, "density_g_per_cm3": 1.85, "formation_energy_eV_per_atom": -1.297, "band_gap_eV": 2.82, "least_direct_gap_eV": 3.04, "magnetic_order": "none"}, "measured": ["Measured at an unlisted temperature: a = 7.391 Å (Zintl et al., Zeitschrift für Elektrochemie und angewandte physikalische Chemie 40, 588, 1934; COD 1011375). Cells that old were often given in kX units, and so may be 0.2% too short. The relaxed volume is 1.9% smaller."], "notes_on_the_results": {"notes": ["Relaxed K₂S: space group Fm-3m, 3 atoms in the primitive cell, 33.00 Å³ per atom, 1.85 g/cm³", "Neighbours: K has 4 S at 3.18 Å [KS₄ tetrahedron]. S has 8 K at 3.18 Å [SK₈ cube]. The shortest K–K distance is 3.67 Å.", "Formation energy: −1.297 eV per atom, from bcc K (space group Im-3m) and orthorhombic S₈ (space group Fddd).", "Magnetism: no moments survive from a start with parallel spins.", "Band gap (r²SCAN+D3): 2.82 eV, indirect, from X to Γ. The least direct gap is 3.04 eV, at Γ."]}, "run_times": {"this_calculation": ["r²SCAN+D3 single point, 2 runs (3 atoms): 1 s (7×7×7 k-mesh) and 8 s (5×5×5 k-mesh, spin-polarised) on 4 vCPUs (AMD EPYC).", "r²SCAN+D3 relaxation (3 atoms, 5×5×5 k-mesh, 4 steps): 5 s on 4 vCPUs (Intel Xeon).", "r²SCAN+D3 single point with band energies, 2 runs (3 atoms, 5×5×5 k-mesh): 1 s (bands at 30 k-points) and 1 s (bands at 5 k-points) on 4 vCPUs (AMD EPYC).", "s-dftd3, D3 dispersion energies at several volumes (3 atoms): 1 s on 4 vCPUs (Intel Xeon).", "Together these used 68 vCPU-seconds."]}}